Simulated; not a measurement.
{"property": "formation energy and charge levels of a defect in a 2D semiconductor or insulator", "host": "monolayer GaS (GaSe type)", "formula": "GaS", "defect": "O on a site of S", "symbol": "O_S", "series": ["Atoms on a site of S, in monolayer GaS, with what is put in changing", "Monolayers with O on the site of an anion, with the host changing"], "method": "Plane-wave PAW DFT in our DFT code, on a free-standing monolayer that repeats only in its plane, with no symmetry and no vibrations. r²SCAN+rVV10 made 70 rough relaxations in a cell of 48 sites at one k-point, from different sites, remade bonds, random moves and net spins, and from the lowest neutral shapes among 120 relaxations in the learned potential PET-MAD and in another. r²SCAN+rVV10 relaxed the lowest few at each charge in the main cell of 144 sites at Γ, and HSE06, which has no dispersion here, relaxed the lowest few of those, and each charge's shape at the next. r²SCAN+rVV10 also tried HSE06's lowest. rev-vdW-DF2 relaxed only r²SCAN+rVV10's lowest, or failing that HSE06's. Each of these three functionals has its own lattice, which is held. Forces were brought under 0.025 eV/Å. The charges from −2 to +2 were tried. The screened hybrid is a single point on HSE06's structure. It is r²SCAN with a share of exact exchange that follows the sheet's calculated screening, from 15% at short range to 100% at long range. Spin–orbit coupling is only in the values that name it, which are single points with any moment along the normal. Each listed charge's lowest state in the main cell was tested by our DFT code's search for lower electronic states. A charged cell is corrected to a lone defect by our own form of the dielectric-slab correction (after Komsa and others, Phys. Rev. X 4, 031044), with r²SCAN+rVV10's static polarisabilities and the far atoms' potentials.", "lab_check_and_known_error": "This kind missed its lab check for levels, sites and ionisation energies, and passed it for the type of doping. The levels were measured by tunnelling in Mo and W dichalcogenides on substrates, while these sheets are free, and are themselves uncertain by 0.1 to 0.35 eV. With spin–orbit shifts added, HSE06's one-electron levels missed 21 measured depths by 0.30 eV on average (14% of the gap, against a mark of 10%), mostly by being shallower, and ordered 87% of clearly different pairs rightly. Its charge transition levels missed 12 by 0.29 eV (15%), the screened hybrid's by 0.27 (14%), and both ordered only 55% rightly. HSE06 had the measured type of doping in 24 of 26 cases, and the site, shape or spin in 10 of 14, some of them measured on thicker crystals, and two hosts' ionisation energies missed by 3% on average. Before doubtful measurements were set aside those were 25 of 29, 10 of 15 and, for three hosts, 6%. No formation energy was checked against a measurement. In r²SCAN+rVV10, and mostly in Mo and W dichalcogenides, a cell about twice as large moved formation energies and levels by 0.02 eV on average (under 1% of the mean energy or gap), though a shallow carrier's can move by 0.2. In that functional VASP repeated 49 formation energies to 0.02 eV on average (0.7% of their mean size), and 99 levels to under 0.01 eV (0.3% of the gap). In 59 cases from across this kind, a search with three times the starts found an HSE06 state that was over 0.1 eV lower (4% of a typical gap) at 10 of 195 charges, by up to 0.85 eV, though at none in a Mo or W dichalcogenide.", "definitions": "A defect counts as named while its guests stay near their sites and no other atom leaves its own by most of a bond. Other defects of the same atoms, such as swaps, weren't searched in full. Charge transition levels are thermodynamic, between the lowest shapes and spins found at each charge, and include the weakly screened energy of charging a sheet in vacuum. Of the band gaps, only the screened hybrid's and G₀W₀'s have that energy too, so a level just beyond another method's edge (a negative depth) can be inside a free sheet's gap. The screened hybrid's depths can be a few tenths of an eV too large, as its gap is mostly wider than G₀W₀'s and lacks spin–orbit coupling. A substrate or a dielectric would narrow the gap, and make donors and acceptors shallower. A carrier spreads over the cell if its mean weight on the outer half of the atoms is over 60% of that on all. A charge that is only such a carrier isn't counted, and a method that doesn't hold a charge has no value for its levels. A defect that is positive at mid-gap acts as a donor, and one that is negative as an acceptor, while a neutral one may still be a deep trap. There two charges are given where a level lies within 0.1 eV, and a neutral defect's spread carrier counts as given up. The screening length is 2π times the in-plane polarisability. One-electron levels are Kohn–Sham eigenvalues above that method's valence band, aligned by the far atoms with no charge correction. They're among the ten bands on either side of the last filled one, less those that spread over the cell. Without spin or spin–orbit coupling each holds two electrons. HSE06's solid reservoirs have r²SCAN+rVV10's cells, which are scaled to its own minimum unless they hold layers, chains or molecules. In a limit that is rich in one of the host's elements, the monolayer sets the other's, and no further compound is considered. A method in which the monolayer is unstable against its elements has no such limits. Heights count from the bent sheet, and nearest atoms are in Å from the defect's middle, with z along the normal. Moments are Hirshfeld's. A small v is a vacancy.", "notes": ["In r²SCAN+rVV10 the level to the charge +2 lies well inside the valence band, and isn't listed.", "At the charge +1, r²SCAN+rVV10 didn't hold a further hole at the defect.", "In r²SCAN+rVV10 the level to the charge -2 lies well inside the conduction band, and isn't listed."], "host_values": {"lattice_constants_Å": {"HSE06": [3.598], "r²SCAN+rVV10": [3.577], "rev-vdW-DF2": [3.61]}, "bonds_in_HSE06_Å": {"Ga–S": [2.33], "Ga–Ga": [2.46]}, "band_gap_eV": {"HSE06": 3.24, "screened hybrid": 4.29, "r²SCAN+rVV10": 2.81, "rev-vdW-DF2": 2.43, "r²SCAN+rVV10 with spin–orbit coupling": 2.8, "G₀W₀ from r²SCAN, on HSE06's structure": 4.25}, "valence_band_from_the_vacuum_eV": {"HSE06": -6.78, "screened hybrid": -7.34, "r²SCAN+rVV10": -6.49, "rev-vdW-DF2": -6.45, "r²SCAN+rVV10 with spin–orbit coupling": -6.49}, "static_screening_length_in_r²SCAN+rVV10_Å": 32.8, "carriers_trapped_by_the_perfect_sheet": {"about": "In the same cells and methods, the sheet with no defect was searched for a pair of holes or of electrons that traps itself, from joined atoms and broken bonds, and in HSE06 for a single carrier, from a few distortions. A positive depth means that they are lower trapped than in the band, and a negative one that the state is metastable. No barrier to trapping was calculated, and none of this was checked against a measurement.", "states": [{"carriers": "two electrons", "structure_in_HSE06": "Of the host's atoms, these have drawn together: Ga–Ga from 4.36 to 2.71 Å. Of the host's atoms, these have drawn apart: Ga–S from 2.33 to 3.26 Å and Ga–S from 2.33 to 3.27 Å.", "transition": "(0/-2)", "below_the_conduction_band_eV": {"HSE06": -0.64, "screened hybrid": -0.13, "r²SCAN+rVV10": -0.77}}, {"carriers": "a hole", "structure_in_HSE06": "No bond is made or broken. The largest moment is 0.12 μB, on Ga.", "transition": "(+1/0)", "above_the_valence_band_eV": {"HSE06": -0.27, "screened hybrid": 0.25}}, {"carriers": "two holes", "structure_in_HSE06": "Of the host's atoms, these have drawn apart: Ga–Ga from 2.46 to 4.32 Å.", "transition": "(+2/0)", "above_the_valence_band_eV": {"HSE06": -0.43, "screened hybrid": 0.01, "r²SCAN+rVV10": -0.83}}]}, "formation_energy_eV_per_formula_unit": {"HSE06": -1.55, "r²SCAN+rVV10": -1.46, "rev-vdW-DF2": -1.28}}, "formation_energy_when_neutral_eV": {"from O₂ gas and α-S": {"HSE06": -1.14, "r²SCAN+rVV10": -1.39, "rev-vdW-DF2": -1.41}, "on the two limits": "They are lower bounds, since a guest's own compounds with the host's elements may form first, which can raise them by several eV.", "Ga-rich, with O from O₂ gas": {"HSE06": -2.68, "r²SCAN+rVV10": -2.86, "rev-vdW-DF2": -2.69}, "S-rich, with O from O₂ gas": {"HSE06": -1.14, "r²SCAN+rVV10": -1.39, "rev-vdW-DF2": -1.41}}, "charge_with_the_Fermi_level_at_mid_gap": {"HSE06": "0", "screened hybrid": "0", "r²SCAN+rVV10": "0", "rev-vdW-DF2": "0"}, "charges_stable_within_the_gap": {"HSE06": [0], "screened hybrid": [0, -1]}, "charge_transition_levels": [{"transition": "(0/-1)", "from_the_vacuum_eV": {"HSE06": -3.35, "screened hybrid": -3.31, "r²SCAN+rVV10": -3.45, "rev-vdW-DF2": -3.82, "r²SCAN+rVV10 with spin–orbit coupling": -3.45}, "above_the_valence_band_eV": {"HSE06": 3.43, "screened hybrid": 4.03, "r²SCAN+rVV10": 3.04, "rev-vdW-DF2": 2.62, "r²SCAN+rVV10 with spin–orbit coupling": 3.04}, "below_the_conduction_band_eV": {"HSE06": -0.19, "screened hybrid": 0.26, "r²SCAN+rVV10": -0.24, "rev-vdW-DF2": -0.19, "r²SCAN+rVV10 with spin–orbit coupling": -0.24}}], "agreement_of_the_methods": "HSE06, r²SCAN+rVV10 and rev-vdW-DF2 agree on the sign of the formation energy from the elements, and span 0.27 eV, or 19% of the largest. HSE06, screened hybrid, r²SCAN+rVV10 and rev-vdW-DF2 agree on its charge at mid-gap. From the vacuum, the 4 functionals' (0/-1) levels span 0.51 eV, or 16% of HSE06's gap.", "states": [{"charge": 0, "method": "HSE06", "net_spin_μB": 0, "structure": "One O lies 0.59 Å inwards from a site of S, with 3 Ga at 1.95 Å.", "Bader_charges_e": ["O -1.31"], "one_electron_levels_in_the_gap_eV": {"HSE06": ["0.01 (×2): filled, 65% on S, 35% on Ga", "3.14: empty, 60% on Ga, 36% on S"], "r²SCAN+rVV10 with spin–orbit coupling": ["0.01 (×4): filled", "2.69 (×2): empty"]}, "nearest_atoms": ["O 0.00 0.00 1.63", "Ga 1.63 0.94 1.11", "Ga 0.00 -1.88 1.11", "Ga -1.63 0.94 1.11", "S -1.74 3.02 2.22", "S 1.74 -3.01 2.22", "S 3.48 0.00 2.22", "S -3.48 0.00 2.22", "S 1.74 3.02 2.22", "S -1.74 -3.01 2.22", "Ga 0.00 -2.04 -1.35", "Ga 1.77 1.02 -1.35", "Ga -1.76 1.02 -1.35"]}, {"charge": -1, "method": "HSE06", "net_spin_μB": 1, "structure": "One O lies 0.55 Å inwards from a site of S, with 3 Ga at 1.95 Å.", "largest_moments_μB": ["Ga 0.06", "Ga 0.06", "Ga 0.06"], "Bader_charges_e": ["O -1.31"], "one_electron_levels_in_the_gap_eV": {"HSE06": ["0.02 (×3): up, filled, 63% on S, 35% on Ga", "2.97: up, filled, 60% on Ga, 35% on S, 6% on O", "0.04 (×3): down, filled, 63% on S, 35% on Ga"], "r²SCAN+rVV10 with spin–orbit coupling": ["0.02 (×5): filled", "0.05: filled", "2.66: filled", "2.76: empty"]}, "charge_correction_eV": 0.75, "nearest_atoms": ["O 0.00 0.00 1.68", "Ga 1.62 0.94 1.15", "Ga 0.00 -1.88 1.15", "Ga -1.62 0.94 1.15", "S -1.75 3.03 2.24", "S 1.75 -3.03 2.24", "S 3.50 0.00 2.25", "S 1.75 3.03 2.25", "S -3.50 0.00 2.24", "S -1.75 -3.03 2.24"]}], "run_times": ["r²SCAN+rVV10 single point in our DFT code (48 atoms): 14 s on 4 vCPUs (AMD EPYC).", "r²SCAN+rVV10 rough relaxations of the search, up to eight in turn, in our DFT code, 15 runs (48 atoms): 46 to 1,205 s each on 4 vCPUs (AMD EPYC, Intel Xeon).", "relaxations with a learned potential, and not DFT (48 atoms): 7 s on one shared H100.", "relaxations with the learned potential PET-MAD, and not DFT (48 atoms): 68 s on 16 vCPUs (Intel Xeon).", "r²SCAN+rVV10 single point in our DFT code, 4 runs (144 atoms): 40 to 158 s each on 16 vCPUs (AMD EPYC, Intel Xeon).", "r²SCAN+rVV10 relaxation in our DFT code, 10 runs (144 atoms): 70 to 291 s each on 16 vCPUs (AMD EPYC, Intel Xeon).", "HSE06 single point in our DFT code (144 atoms): 17 s on one H200.", "HSE06 relaxation in our DFT code, 3 runs (144 atoms): 17 to 28 s each on one H200.", "HSE06 search for a lower electronic state in our DFT code, 2 runs (144 atoms): 43 to 51 s each on one H200.", "r²SCAN+rVV10 search for a lower electronic state in our DFT code, 2 runs (144 atoms): 178 to 308 s each on 16 vCPUs (AMD EPYC).", "screened hybrid single point in our DFT code (144 atoms): 36 s on one H200.", "screened hybrid single point with a search for a lower electronic state in our DFT code, 2 runs (144 atoms): 55 to 137 s each on one H200.", "rev-vdW-DF2 single point in our DFT code (144 atoms): 67 s on 16 vCPUs (AMD EPYC).", "rev-vdW-DF2 relaxation with a search for a lower electronic state in our DFT code, 2 runs (144 atoms): 116 to 335 s each on 16 vCPUs (AMD EPYC).", "r²SCAN+rVV10 spin–orbit single point in our DFT code (144 atoms): 14 s on one H200.", "r²SCAN+rVV10 spin–orbit single point with a search for a lower electronic state in our DFT code, 2 runs (144 atoms): 14 to 36 s each on one H200."]}